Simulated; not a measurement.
{"property": "formation energy and charge levels of a defect in a 2D semiconductor or insulator", "host": "monolayer MoSi₂N₄ (MoSi₂N₄ type (α₁))", "formula": "MoSi2N4", "defect": "Mo on a site of Si", "symbol": "Mo_Si", "series": ["Atoms on a site of Si, in monolayer MoSi₂N₄, with what is put in changing", "Monolayers with Mo on the site of a cation, with the host changing"], "method": "Plane-wave PAW DFT in our DFT code, on a free-standing monolayer that repeats only in its plane, with no symmetry and no vibrations. r²SCAN+rVV10 made 78 rough relaxations in a cell of 112 sites at one k-point, from different sites, remade bonds, random moves and net spins, and from the lowest neutral shapes among 120 relaxations in the learned potential PET-MAD and in another. r²SCAN+rVV10 relaxed the lowest few at each charge in the main cell of 252 sites at Γ, and HSE06, which has no dispersion here, relaxed the lowest few of those, and each charge's shape at the next. r²SCAN+rVV10 also tried HSE06's lowest. rev-vdW-DF2 relaxed only r²SCAN+rVV10's lowest, or failing that HSE06's. Each of these three functionals has its own lattice, which is held. Forces were brought under 0.025 eV/Å. The charges from −2 to +2 were tried. The screened hybrid is a single point on HSE06's structure. It is r²SCAN with a share of exact exchange that follows the sheet's calculated screening, from 10% at short range to 100% at long range. Spin–orbit coupling is only in the values that name it, which are single points with any moment along the normal. Each listed charge's lowest state in the main cell was tested by our DFT code's search for lower electronic states. A charged cell is corrected to a lone defect by our own form of the dielectric-slab correction (after Komsa and others, Phys. Rev. X 4, 031044), with r²SCAN+rVV10's static polarisabilities and the far atoms' potentials.", "lab_check_and_known_error": "This kind missed its lab check for levels, sites and ionisation energies, and passed it for the type of doping. The levels were measured by tunnelling in Mo and W dichalcogenides on substrates, while these sheets are free, and are themselves uncertain by 0.1 to 0.35 eV. With spin–orbit shifts added, HSE06's one-electron levels missed 21 measured depths by 0.30 eV on average (14% of the gap, against a mark of 10%), mostly by being shallower, and ordered 87% of clearly different pairs rightly. Its charge transition levels missed 12 by 0.29 eV (15%), the screened hybrid's by 0.27 (14%), and both ordered only 55% rightly. HSE06 had the measured type of doping in 24 of 26 cases, and the site, shape or spin in 10 of 14, some of them measured on thicker crystals, and two hosts' ionisation energies missed by 3% on average. Before doubtful measurements were set aside those were 25 of 29, 10 of 15 and, for three hosts, 6%. No formation energy was checked against a measurement. In r²SCAN+rVV10, and mostly in Mo and W dichalcogenides, a cell about twice as large moved formation energies and levels by 0.02 eV on average (under 1% of the mean energy or gap), though a shallow carrier's can move by 0.2. In that functional VASP repeated 49 formation energies to 0.02 eV on average (0.7% of their mean size), and 99 levels to under 0.01 eV (0.3% of the gap). In 59 cases from across this kind, a search with three times the starts found an HSE06 state that was over 0.1 eV lower (4% of a typical gap) at 10 of 195 charges, by up to 0.85 eV, though at none in a Mo or W dichalcogenide.", "definitions": "A defect counts as named while its guests stay near their sites and no other atom leaves its own by most of a bond. Other defects of the same atoms, such as swaps, weren't searched in full. Charge transition levels are thermodynamic, between the lowest shapes and spins found at each charge, and include the weakly screened energy of charging a sheet in vacuum. Of the band gaps, only the screened hybrid's and G₀W₀'s have that energy too, so a level just beyond another method's edge (a negative depth) can be inside a free sheet's gap. The screened hybrid's depths can be a few tenths of an eV too large, as its gap is mostly wider than G₀W₀'s and lacks spin–orbit coupling. A substrate or a dielectric would narrow the gap, and make donors and acceptors shallower. A carrier spreads over the cell if its mean weight on the outer half of the atoms is over 60% of that on all. A charge that is only such a carrier isn't counted, and a method that doesn't hold a charge has no value for its levels. A defect that is positive at mid-gap acts as a donor, and one that is negative as an acceptor, while a neutral one may still be a deep trap. There two charges are given where a level lies within 0.1 eV, and a neutral defect's spread carrier counts as given up. The screening length is 2π times the in-plane polarisability. One-electron levels are Kohn–Sham eigenvalues above that method's valence band, aligned by the far atoms with no charge correction. They're among the ten bands on either side of the last filled one, less those that spread over the cell. Without spin or spin–orbit coupling each holds two electrons. HSE06's solid reservoirs have r²SCAN+rVV10's cells, which are scaled to its own minimum unless they hold layers, chains or molecules. In a limit that is rich in one of the host's elements, the monolayer sets the other's, and no further compound is considered. A method in which the monolayer is unstable against its elements has no such limits. Heights count from the bent sheet, and nearest atoms are in Å from the defect's middle, with z along the normal. Moments are Hirshfeld's. A small v is a vacancy.", "notes": ["In HSE06 the level to the charge +2 lies well inside the valence band, and isn't listed.", "At the charge -2, HSE06 didn't hold a further electron at the defect.", "In HSE06 the charge -1 is stable over less than 0.15 eV, which is within the method's error."], "host_values": {"lattice_constants_Å": {"HSE06": [2.883], "r²SCAN+rVV10": [2.89], "rev-vdW-DF2": [2.903]}, "bonds_in_HSE06_Å": {"Si–N": [1.73, 1.74], "Mo–N": [2.07]}, "band_gap_eV": {"HSE06": 2.28, "screened hybrid": 2.85, "r²SCAN+rVV10": 1.9, "rev-vdW-DF2": 1.77, "r²SCAN+rVV10 with spin–orbit coupling": 1.9, "G₀W₀ from r²SCAN, on HSE06's structure": 2.65}, "valence_band_from_the_vacuum_eV": {"HSE06": -5.79, "screened hybrid": -6.03, "r²SCAN+rVV10": -5.47, "rev-vdW-DF2": -5.58, "r²SCAN+rVV10 with spin–orbit coupling": -5.47}, "static_screening_length_in_r²SCAN+rVV10_Å": 49.4, "formation_energy_eV_per_formula_unit": {"HSE06": -7.01, "r²SCAN+rVV10": -7.9, "rev-vdW-DF2": -7.17}}, "formation_energy_when_neutral_eV": {"from bcc Mo and diamond-structure Si": {"HSE06": 4.53, "r²SCAN+rVV10": 4.57, "rev-vdW-DF2": 4.57}}, "charge_with_the_Fermi_level_at_mid_gap": {"HSE06": "0", "screened hybrid": "0", "r²SCAN+rVV10": "0", "rev-vdW-DF2": "0"}, "charges_stable_within_the_gap": {"HSE06": [1, 0, -1], "screened hybrid": [1, 0, -1]}, "charge_transition_levels": [{"transition": "(+1/0)", "from_the_vacuum_eV": {"HSE06": -5.64, "screened hybrid": -5.63, "r²SCAN+rVV10": -5.53, "rev-vdW-DF2": -5.5, "r²SCAN+rVV10 with spin–orbit coupling": -5.53}, "above_the_valence_band_eV": {"HSE06": 0.15, "screened hybrid": 0.39, "r²SCAN+rVV10": -0.05, "rev-vdW-DF2": 0.08, "r²SCAN+rVV10 with spin–orbit coupling": -0.05}, "below_the_conduction_band_eV": {"HSE06": 2.13, "screened hybrid": 2.45, "r²SCAN+rVV10": 1.96, "rev-vdW-DF2": 1.69, "r²SCAN+rVV10 with spin–orbit coupling": 1.95}}, {"transition": "(0/-1)", "from_the_vacuum_eV": {"HSE06": -3.52, "screened hybrid": -3.5, "r²SCAN+rVV10": -3.49, "rev-vdW-DF2": -3.67, "r²SCAN+rVV10 with spin–orbit coupling": -3.49}, "above_the_valence_band_eV": {"HSE06": 2.27, "screened hybrid": 2.53, "r²SCAN+rVV10": 1.98, "rev-vdW-DF2": 1.91, "r²SCAN+rVV10 with spin–orbit coupling": 1.98}, "below_the_conduction_band_eV": {"HSE06": 0.01, "screened hybrid": 0.32, "r²SCAN+rVV10": -0.08, "rev-vdW-DF2": -0.15, "r²SCAN+rVV10 with spin–orbit coupling": -0.08}}], "agreement_of_the_methods": "HSE06, r²SCAN+rVV10 and rev-vdW-DF2 agree on the sign of the formation energy from the elements, and span 0.04 eV, or 1% of the largest. HSE06, screened hybrid, r²SCAN+rVV10 and rev-vdW-DF2 agree on its charge at mid-gap. From the vacuum, the 4 functionals' (+1/0) levels span 0.14 eV, or 6% of HSE06's gap. From the vacuum, the 4 functionals' (0/-1) levels span 0.18 eV, or 8% of HSE06's gap.", "states": [{"charge": 1, "method": "HSE06", "net_spin_μB": 1, "structure": "One Mo lies 0.12 Å outwards from a site of Si, with 4 N at 1.87 (×2) and 1.90 (×2) Å, 6 Si at 2.97 (×5) and 2.98 Å and 1 Mo at 3.51 Å.", "largest_moments_μB": ["Mo 0.70", "N 0.07", "N 0.06"], "Bader_charges_e": ["Mo +2.15"], "one_electron_levels_in_the_gap_eV": {"HSE06": ["1.05: up, empty, 59% on Mo, 35% on N, 6% on Si", "2.00: up, empty, 45% on Mo, 38% on N, 17% on Si", "2.06: up, empty, 44% on Mo, 38% on N, 17% on Si", "1.42: down, empty, 61% on Mo, 33% on N, 6% on Si", "1.96: down, empty, 65% on Mo, 30% on N, 6% on Si", "2.20 (×2): down, empty, 56% on Mo, 32% on N, 11% on Si", "2.25: down, empty, 57% on Mo, 31% on N, 12% on Si"], "r²SCAN+rVV10 with spin–orbit coupling": ["0.34: empty", "0.76: empty", "1.31: empty", "1.40: empty", "1.47: empty", "1.57: empty", "1.62: empty"]}, "charge_correction_eV": 1.12, "nearest_atoms": ["Mo 0.00 0.00 3.10", "N 0.00 0.02 1.25", "N 0.00 1.83 3.48", "N -1.59 -0.93 3.57", "N 1.59 -0.93 3.58", "Si 2.96 -0.01 2.99", "Si -2.96 -0.01 2.99", "Si 1.48 -2.57 2.98", "Si -1.48 -2.57 2.97", "Si -1.50 2.56 2.96", "Si 1.50 2.57 2.96"]}, {"charge": 0, "method": "HSE06", "net_spin_μB": 2, "structure": "One Mo lies on a site of Si, with 4 N at 1.86 and 1.96 (×3) Å, 6 Si at 2.94 Å and 1 Mo at 3.46 Å.", "largest_moments_μB": ["Mo 1.43", "N 0.09", "N 0.09", "N 0.09"], "Bader_charges_e": ["Mo +1.93"], "one_electron_levels_in_the_gap_eV": {"HSE06": [], "r²SCAN+rVV10 with spin–orbit coupling": ["0.27 (×2): filled", "1.85 (×2): empty"]}, "nearest_atoms": ["Mo 0.00 0.00 3.04", "N 0.00 0.00 1.17", "N 0.00 1.88 3.60", "N -1.63 -0.94 3.60", "N 1.63 -0.94 3.60", "Si -1.46 2.55 3.00", "Si -2.94 -0.01 3.00", "Si -1.48 -2.54 3.00", "Si 1.48 -2.54 3.00", "Si 2.94 -0.01 3.00", "Si 1.46 2.55 3.00"]}, {"charge": -1, "method": "HSE06", "net_spin_μB": 3, "structure": "One Mo lies 0.10 Å outwards and 0.11 Å sideways from a site of Si, with 4 N at 1.91, 1.99 (×2) and 2.08 Å, 6 Si at 2.79 (×2), 2.95 (×2) and 3.02 (×2) Å and 1 Mo at 3.48 Å.", "largest_moments_μB": ["Mo 1.96", "N 0.12", "Mo 0.12", "N 0.10", "N 0.10", "Si 0.10", "Si 0.10"], "Bader_charges_e": ["Mo +1.68"], "one_electron_levels_in_the_gap_eV": {"HSE06": ["0.35: up, filled, 61% on Mo, 33% on N, 6% on Si", "0.39: up, filled, 60% on Mo, 33% on N, 7% on Si", "1.33: up, filled, 45% on Mo, 36% on N, 19% on Si"], "r²SCAN+rVV10 with spin–orbit coupling": ["0.62: filled", "0.69: filled", "1.28: filled"]}, "charge_correction_eV": 1.13, "nearest_atoms": ["Mo 0.00 0.00 3.10", "N -0.08 -0.05 1.19", "N 1.58 -1.05 3.69", "N -0.11 1.89 3.69", "N -1.75 -1.01 3.60", "Si 2.79 -0.05 3.02", "Si 1.35 2.44 3.02", "Si -3.01 -0.08 3.01", "Si -1.58 -2.57 3.01", "Si -1.56 2.50 3.03", "Si 1.39 -2.60 3.03"], "next_states_found": [{"higher_by_eV": {"HSE06": 0.28}, "net_spin_μB": 1, "structure": "One Mo lies 0.10 Å sideways from a site of Si, with 4 N at 1.85, 2.01 (×2) and 2.09 Å, 6 Si at 2.79 (×2), 2.95 (×2) and 2.99 (×2) Å and 1 Mo at 3.37 Å."}]}], "lowest_neutral_shapes_of_the_search": [{"method": "r²SCAN+rVV10, roughly, in the small cell", "above_the_lowest_eV": 0.0, "net_spin_μB": 2, "structure": "One Mo lies on a site of Si, with 4 N at 1.86 and 1.97 (×3) Å, 6 Si at 2.93 Å and 1 Mo at 3.47 Å."}, {"method": "r²SCAN+rVV10, roughly, in the small cell", "above_the_lowest_eV": 1.6, "net_spin_μB": 2, "structure": "One Mo lies 1.30 Å outwards from a site of Si, with 3 N at 1.97 Å and 1 Si at 3.18 Å. From it, that site's other neighbours are 1 N at 3.14 Å."}], "run_times": ["r²SCAN+rVV10 single point in our DFT code (112 atoms): 21 s on 4 vCPUs (AMD EPYC).", "r²SCAN+rVV10 rough relaxations of the search, up to eight in turn, in our DFT code, 19 runs (112 atoms): 124 to 4,574 s each on 4 vCPUs (AMD EPYC, Intel Xeon).", "relaxations with a learned potential, and not DFT (112 atoms): 14 s on one shared H100.", "relaxations with the learned potential PET-MAD, and not DFT (112 atoms): 179 s on 16 vCPUs (Intel Xeon).", "r²SCAN+rVV10 single point in our DFT code, 6 runs (252 atoms): 46 to 404 s each on 16 vCPUs (AMD EPYC, Intel Xeon).", "r²SCAN+rVV10 relaxation in our DFT code, 8 runs (252 atoms): 63 to 767 s each on 16 vCPUs (AMD EPYC, Intel Xeon).", "HSE06 single point in our DFT code (252 atoms): 15 s on one H200.", "HSE06 relaxation in our DFT code, 7 runs (252 atoms): 354 to 4,625 s each on 16 vCPUs (AMD EPYC, AMD EPYC 9755, Intel Xeon).", "HSE06 relaxation in our DFT code (252 atoms): 42 s on one H100.", "HSE06 search for a lower electronic state in our DFT code, 4 runs (252 atoms): 56 to 92 s each on one H100.", "r²SCAN+rVV10 search for a lower electronic state in our DFT code, 4 runs (252 atoms): 290 to 562 s each on 16 vCPUs (AMD EPYC, Intel Xeon).", "screened hybrid single point in our DFT code (252 atoms): 31 s on one H200.", "screened hybrid single point with a search for a lower electronic state in our DFT code, 4 runs (252 atoms): 60 to 193 s each on one H100.", "rev-vdW-DF2 single point in our DFT code (252 atoms): 52 s on 16 vCPUs (AMD EPYC).", "rev-vdW-DF2 relaxation with a search for a lower electronic state in our DFT code, 4 runs (252 atoms): 124 to 510 s each on 16 vCPUs (AMD EPYC, Intel Xeon).", "r²SCAN+rVV10 spin–orbit single point in our DFT code (252 atoms): 25 s on one H200.", "r²SCAN+rVV10 spin–orbit single point with a search for a lower electronic state in our DFT code, 4 runs (252 atoms): 37 to 82 s each on one H100.", "HSE06 search for a lower electronic state in our DFT code, in which at least one calculation stopped for want of memory, 3 runs (252 atoms): 1,230 to 2,353 s each on 16 vCPUs (AMD EPYC)."]}